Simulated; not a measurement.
{"subject": "Diffusion of one Ru adatom on Au(111) under 1.5% of biaxial tension", "series": ["Adatoms on Au(111) under 1.5% of biaxial tension, in which the adatom changes", "Ru adatoms on Au(111), under strain, in which the biaxial strain changes"], "substrate": "The cell has Au₆₄ and one adatom, in 11.77 × 11.77 Å at 60°, and is 22.6 Å high. It was cut from the fcc crystal (a = 4.101 Å in r²SCAN+rVV10), with close-packed rows along x, and its lowest 32 atoms are held. The clean slab was relaxed in each semilocal method, also from one random shake, which found nothing lower by over 0.02 eV. No other reconstruction was tried, whatever the real face does.", "method": {"r²SCAN+rVV10": "Plane-wave PAW in the DFT code, with a cutoff of 450 eV (the middle of a smooth one), 3 × 3 k-points centred on Γ, Gaussian smearing of 0.15 eV extrapolated to zero, and a dipole correction. Spin is collinear, with a free moment. Each site and saddle is converged to 0.03 eV/Å on DFT's own forces, and each saddle's DFT curvature along its path is negative or nearly zero, unless a doubt says otherwise. Forces had an SCF tolerance of 1e-6 eV an atom, which is looser than the default. Each energy had the default, and the program's search for lower electronic states.", "PBEsol": "Converged in the same way at its own lattice constant (-0.4%), with a cutoff of 420 eV. Its points began at r²SCAN+rVV10's, and it had no search of its own for other sites or paths.", "RPBE": "Converged in the same way at its own lattice constant (+2.4%), with a cutoff of 420 eV. It had a search of its own, from r²SCAN+rVV10's paths.", "search": "The learned potential PET-MAD-S v1.6.0 and then PET-OMat-S v1.0.0, corrected to this case's 22 r²SCAN+rVV10 points, proposed the structures. From 6 unlike places it found 2 sites and traced 2 paths between sites, and 4 exchanges with one surface atom, of which DFT followed the lowest if it came within about 0.6 eV of the hops. Every energy here is DFT's, but which sites a saddle joins, and the stability of each point in other directions, rest on that corrected potential.", "left_out": "The energies have no zero-point or thermal part, and no spin–orbit coupling. The cell is neutral, and the surface has no defects but those named."}, "known_errors": ["No measurement on a strained, capped, alloyed or partly covered metal was compared. Against 87 measured barriers on flat faces, mostly of metals, r²SCAN+rVV10's median error is 26% (0.08 eV), more often too high than too low, which misses our mark of 20%. Between cases that share an adatom or a substrate and differ by over 0.1 eV, it has the right order in 169 of 186 pairs, with a mean error of 47% of the mean difference. The measurements have errors too, and those of different laboratories sometimes differ severalfold. On the 67 that all three have, the median errors are 25% in r²SCAN+rVV10, 26% in PBEsol and 19% in RPBE.", "Against 26 measured adsorption energies of metal atoms, nearly all on metals, r²SCAN+rVV10's median error is 26% (0.53 eV; always guessing the measured median gives 15%), and it binds too strongly in 21. That misses our mark of 10%.", "A harder search from other starts, begun on another potential, was made for 24 random cases of this sort. It changed none of 31 barriers by over 0.03 eV, and 2 more had a value in only one of the searches. Rearranged structures are only met by chance, and it met one over 0.1 eV below the usual search's lowest in 1 of those cases. In one its lowest site was 1.6 eV (20%) higher.", "In 15 random cases on flat metals, two more layers with a finer k-mesh and more vacuum changed barriers by a mean of 0.01 eV (2% of their mean size) and at most 0.03 eV, and adsorption energies by a mean of 0.04 eV (1% or less of their mean size) and at most 0.14 eV. In 1 case the larger cell gave no barrier. In one more the two cells' lowest sites were unlike structures, 2.8 eV apart.", "In 11 random cases on flat metals, a wider cell changed barriers by a mean of 0.01 eV (3% of their mean size) and at most 0.07 eV, and adsorption energies by a mean of 0.04 eV (1% of their mean size) and at most 0.11 eV. In one more the two cells' lowest sites were unlike structures, 1.1 eV apart."], "meanings": "An adsorption energy is from the clean slab and the free atom, and is negative where the atom binds. A barrier for hopping is the highest saddle on the lowest route that was found from the adatom's lowest site to a copy of it, less that site's energy. A structure counts as rearranged, and not as a site, if an atom of the slab has left its place, or if the adatom lies over 2 Å below where it would touch the slab from above (by covalent radii). In an exchange the adatom takes a surface atom's place, and that atom becomes the adatom. Its barrier also counts from the lowest site.", "energies_eV": {"barrier for hopping, in the easiest direction": {"r²SCAN+rVV10": 0.106, "PBEsol": 0.11, "RPBE": 0.088}, "barrier for exchange with a surface atom": {"r²SCAN+rVV10": 0.713, "PBEsol": 0.662, "RPBE": 0.389}, "adsorption energy": {"r²SCAN+rVV10": -3.397, "PBEsol": -3.829, "RPBE": -2.668}}, "agreement_between_methods": ["The barrier for hopping spans 0.022 eV among these 3 methods, or 22% of their mean size.", "The adsorption energy spans 1.161 eV among these 3 methods, or 35% of their mean size.", "Of the easiest hop and exchange, the easiest hop is lower in r²SCAN+rVV10, PBEsol and RPBE.", "They agree on the sign of each energy that more than one of them gives."], "rates_per_second": {"about": "At 25, 100, 250 and 400 °C, for crossing one copy of that saddle from the site that its barrier counts from, by transition-state theory with no tunnelling or recrossing. Every method takes r²SCAN+rVV10's prefactors, which treat the adatom alone, on a held slab, as a quantum harmonic oscillator. The prefactors haven't been checked against measurements, and an error of 0.1 eV in a barrier changes a rate 49-fold at 25 °C and 5.6-fold at 400 °C.", "hopping, in the easiest direction": {"prefactor": "2.6e12, 2.6e12, 2.6e12, 2.6e12 (from vibrations of 3.2, 3.2 and 4.5 THz at the site, and 4.0 and 4.5 THz across the saddle)", "note": "The barrier is under 3 kT from 100 °C in RPBE, and from 250 °C in r²SCAN+rVV10 and PBEsol. The motion is then no longer by separate hops, and the rate is only a scale.", "r²SCAN+rVV10": "4.2e10, 9.6e10, 2.5e11, 4.2e11", "PBEsol": "3.6e10, 8.5e10, 2.3e11, 3.9e11", "RPBE": "8.4e10, 1.7e11, 3.7e11, 5.7e11", "fastest_over_slowest": "2.4, 2, 1.6, 1.5"}, "exchange with a surface atom": {"prefactor": "2.6e12, 2.6e12, 2.6e12, 2.6e12 (assumed to be that for hopping in the easiest direction, so these rates may be tenfold off or more)", "r²SCAN+rVV10": "2.3e0, 6.1e2, 3.5e5, 1.2e7", "PBEsol": "1.7e1, 3.0e3, 1.1e6, 2.9e7", "RPBE": "6.9e5, 1.4e7, 4.6e8, 3.2e9", "fastest_over_slowest": "3.0e5, 2.4e4, 1.3e3, 2.7e2"}}, "routes_in_r²SCAN+rVV10": {"barrier for hopping, in the easiest direction": "Routes of this height span the whole plane. On the corrected potential one of them has 2 moves, of 1.7 and 1.7 Å, and advances by (2.9, 0.0) Å.", "barrier for exchange with a surface atom": "On the corrected potential the Au atom that is pushed out ends 3.2 Å from where the adatom was."}, "sites_and_saddles_in_r²SCAN+rVV10": {"lowest site": {"place": "an fcc hollow (above no atom of the second layer)", "nearest_neighbours_A": "3 Au at 2.59", "height_over_the_clean_slab's_outermost_atom_A": 1.76, "most_displaced_atom_of_the_slab": "Au, by 0.22 Å", "adatom's_Bader_charge_e": 0.45, "adatom's_Hirshfeld_moment_muB": 2.82, "cell's_moment_muB": 2.91, "change_in_the_work_function_eV": -0.49, "atoms_around_the_adatom_A": "Ru 0.00 0.00 0.00; Au 0.00 1.92 -1.75; Au 1.66 -0.96 -1.75; Au -1.66 -0.96 -1.75; Au -2.95 1.70 -1.74; Au 0.00 -3.41 -1.74; Au 2.95 1.70 -1.75"}, "saddle of the hop": {"energy_over_the_lowest_site_eV": 0.106, "place": "0.3 Å from a bridge", "nearest_neighbours_A": "2 Au at 2.56, 1 Au at 2.74", "height_over_the_clean_slab's_outermost_atom_A": 1.77, "most_displaced_atom_of_the_slab": "Au, by 0.30 Å", "adatom's_Bader_charge_e": 0.45, "adatom's_Hirshfeld_moment_muB": 2.81, "cell's_moment_muB": 2.84, "change_in_the_work_function_eV": -0.47, "adatom's_rough_share_of_the_motion_along_the_path": 0.67, "atoms_around_the_adatom_A": "Ru 0.00 0.00 0.00; Au 1.77 0.38 -1.82; Au -1.77 0.38 -1.82; Au 0.00 -2.20 -1.63; Au 0.00 2.75 -1.65; Au 0.00 -0.50 -4.03; Au 2.98 -2.26 -1.76; Au -2.98 -2.26 -1.76"}, "saddle of the exchange": {"energy_over_the_lowest_site_eV": 0.713, "nearest_neighbours_A": "1 Au at 2.49, 2 Au at 2.56", "height_over_the_clean_slab's_outermost_atom_A": 1.35, "most_displaced_atom_of_the_slab": "Au, by 1.60 Å, with its neighbours 1 Ru at 2.49, 1 Au at 2.62, 1 Au at 2.63 Å", "adatom's_Bader_charge_e": 0.49, "adatom's_Hirshfeld_moment_muB": 2.53, "cell's_moment_muB": 2.62, "change_in_the_work_function_eV": -0.14, "adatom's_rough_share_of_the_motion_along_the_path": 0.44, "atoms_around_the_adatom_A": "Ru 0.00 0.00 0.00; Au -0.02 -2.48 -0.14; Au 1.70 1.33 -1.37; Au -1.72 1.31 -1.37; Au 2.51 -1.36 -1.20; Au -2.60 -1.38 -1.22; Au -0.01 0.23 -3.53; Au -0.01 3.69 -1.37"}, "end of the exchange": {"nearest_neighbours_A": "1 Au at 2.60, 1 Au at 2.74, 2 Au at 2.80, 2 Au at 2.83, 2 Au at 2.90", "height_over_the_clean_slab's_outermost_atom_A": -0.11, "most_displaced_atom_of_the_slab": "Au, by 2.45 Å, with its neighbours 1 Ru at 2.60, 2 Au at 2.71 Å", "place": "in the place of the atom that it pushed out", "adatom's_Bader_charge_e": 0.49, "adatom's_Hirshfeld_moment_muB": 2.0, "cell's_moment_muB": 2.25, "change_in_the_work_function_eV": -0.15, "atoms_around_the_adatom_A": "Ru 0.00 0.00 0.00; Au 0.00 -1.63 2.03; Au 0.00 1.60 -2.23; Au 1.46 -0.96 -2.18; Au -1.46 -0.96 -2.18; Au 1.46 2.42 0.14; Au -1.46 2.42 0.14; Au -2.89 -0.09 0.14; Au 2.89 -0.09 0.14; Au 1.58 -2.73 0.12; Au -1.58 -2.73 0.12; Au 2.95 1.59 -2.21; Au -2.95 1.59 -2.21; Au 0.00 -3.50 -2.19"}, "other site 1": {"energy_over_the_lowest_site_eV": 0.071, "place": "an hcp hollow (above an atom of the second layer)", "nearest_neighbours_A": "3 Au at 2.60", "height_over_the_clean_slab's_outermost_atom_A": 1.78, "most_displaced_atom_of_the_slab": "Au, by 0.22 Å", "adatom's_Bader_charge_e": 0.45, "adatom's_Hirshfeld_moment_muB": 2.84, "cell's_moment_muB": 2.92, "change_in_the_work_function_eV": -0.48, "atoms_around_the_adatom_A": "Ru 0.00 0.00 0.00; Au 1.66 0.96 -1.76; Au -1.66 0.96 -1.76; Au 0.00 -1.91 -1.76; Au 0.00 3.41 -1.76; Au 2.95 -1.71 -1.76; Au -2.96 -1.71 -1.76; Au 0.00 0.00 -4.02"}}, "in_the_other_searches": {"RPBE": {"lowest site": {"place": "an fcc hollow (above no atom of the second layer)", "nearest_neighbours_A": "3 Au at 2.62", "size_of_the_adatom's_moment_muB": 2.48}, "saddle of the easiest hop": {"place": "0.4 Å from a bridge", "nearest_neighbours_A": "2 Au at 2.59, 1 Au at 2.71", "size_of_the_adatom's_moment_muB": 2.51}}}, "clean_surface": {"work_function_eV": {"r²SCAN+rVV10": 5.15, "PBEsol": 5.2, "RPBE": 4.91}, "top_layer's_d_band_centre_from_the_Fermi_level_eV": {"r²SCAN+rVV10": {"Au": -3.66}}}, "free_atom": {"moment_muB": {"r²SCAN+rVV10": 4.0, "PBEsol": 4.0, "RPBE": 4.0}}, "run_times": ["r²SCAN+rVV10 relaxation of a bulk metal in the DFT code (1 atoms): 8 s on 8 vCPUs (AMD EPYC).", "r²SCAN+rVV10 relaxation of a clean slab (64 atoms): 347 s on 16 vCPUs (AMD EPYC).", "search for sites and paths on the learned potential PET-MAD-S v1.6.0 (65 atoms): 169 s on 8 vCPUs (AMD EPYC).", "r²SCAN+rVV10 single points that steer the search in the DFT code, 6 runs (65 atoms): 173 to 530 s each on 16 vCPUs (AMD EPYC, Intel Xeon).", "search for sites and paths on the learned potential PET-OMat-S v1.0.0, corrected to the DFT points so far, 9 runs (65 atoms): 86 to 171 s each on 8 vCPUs (AMD EPYC, Intel Xeon).", "r²SCAN+rVV10 points that settle a minimum, and its search for lower states, in the DFT code, 4 runs (65 atoms): 539 to 754 s each on 16 vCPUs (Intel Xeon).", "r²SCAN+rVV10 points that settle a saddle, and its search for lower states, in the DFT code, 2 runs (65 atoms): 687 to 925 s each on 16 vCPUs (AMD EPYC, Intel Xeon).", "r²SCAN+rVV10 single point of a clean slab, with the search for lower states, in the DFT code (64 atoms): 704 s on 16 vCPUs (Intel Xeon).", "r²SCAN+rVV10 states of a free atom in the DFT code (1 atoms): 40 s on 8 vCPUs (AMD EPYC).", "r²SCAN+rVV10 single points for the adatom's vibrations in the DFT code, 2 runs (65 atoms): 974 to 1,163 s each on 16 vCPUs (AMD EPYC 9755).", "PBEsol relaxation of a bulk metal in the DFT code (1 atoms): 7 s on 8 vCPUs (AMD EPYC).", "PBEsol relaxation of a clean slab, 2 runs (64 atoms): 46 to 258 s each on 16 vCPUs (AMD EPYC, Intel Xeon).", "PBEsol single point of a clean slab, with the search for lower states, in the DFT code (64 atoms): 450 s on 16 vCPUs (Intel Xeon).", "PBEsol states of a free atom in the DFT code (1 atoms): 14 s on 8 vCPUs (AMD EPYC).", "PBEsol points that settle a minimum, and its search for lower states, in the DFT code, 2 runs (65 atoms): 262 to 1,067 s each on 16 vCPUs (Intel Xeon).", "PBEsol points that settle a saddle, and its search for lower states, in the DFT code, 2 runs (65 atoms): 429 to 463 s each on 16 vCPUs (Intel Xeon).", "RPBE relaxation of a bulk metal in the DFT code (1 atoms): 7 s on 8 vCPUs (AMD EPYC).", "RPBE relaxation of a clean slab, 2 runs (64 atoms): 29 to 276 s each on 16 vCPUs (AMD EPYC).", "RPBE single point of a clean slab, with the search for lower states, in the DFT code (64 atoms): 349 s on 16 vCPUs (AMD EPYC).", "RPBE states of a free atom in the DFT code (1 atoms): 16 s on 8 vCPUs (AMD EPYC).", "RPBE points that settle a minimum, and its search for lower states, in the DFT code, 2 runs (65 atoms): 233 to 413 s each on 16 vCPUs (AMD EPYC, Intel Xeon).", "RPBE points that settle a saddle, and its search for lower states, in the DFT code, 2 runs (65 atoms): 274 to 727 s each on 16 vCPUs (AMD EPYC, Intel Xeon).", "RPBE single points that steer the search in the DFT code, 3 runs (65 atoms): 13 to 23 s each on one H100.", "RPBE points that settle a minimum, and its search for lower states, in the DFT code, 2 runs (65 atoms): 30 to 32 s each on one H100.", "RPBE points that settle a saddle, and its search for lower states, in the DFT code (65 atoms): 50 s on one H100."]}